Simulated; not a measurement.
{"step": "Mo(C6H6)2* → Mo(cyclo[CCHCHCHCHCH])(C6H6)* + H*", "covered_by": "NH*, 8 in the cell, or 4.6 a nm²", "abbreviations": {"C6H6": "benzene, C6H6"}, "face": "Mo(110)", "about": "Part of a network of reactions for the thermal atomic layer deposition of Mo on itself. The slab was cut from the crystal at rev-vdW-DF2's lattice (a = 3.149 Å), and is 6.7 Å thick, with its lowest 50% of atoms held. In rev-vdW-DF2's tests of this slab with Cl, CO and an adatom, a finer k-mesh than the energies' moved an energy of adsorption by up to 0.03 eV (1.5%), a wider cell (where the site was the same) by 0.02 eV (0.8%), and more held layers by 0.02 eV (0.9%), where the percentages are of those energies' mean size. ", "method": "Plane-wave PAW DFT in our DFT code. rev-vdW-DF2 made the structures and vibrations, from starts that learned potentials proposed, and r²SCAN+rVV10, optB88-vdW and RPBE are single points on those structures. optB88-vdW is close kin to rev-vdW-DF2, so their agreement shows little. RPBE has no dispersion, so it binds large fragments too weakly, to the slab and to each other. A star marks what is adsorbed. Energies are electronic, with no zero-point energy unless they say so. PET-MAD ran with D3 dispersion. The slab is Mo100, with its lowest 50 atoms held, in a cell of 1.75 nm² by 25 Å, with a dipole correction. Its k-mesh is 2×2 shifted for structures and 3×3 for energies, which are extrapolated from a Gaussian smearing of 0.2 eV. Each energy had a search for lower electronic states. rev-vdW-DF2's also tested for a magnet, and the other methods have spin only where it found one. In a bond or a structure the slab's atoms are marked (s) and the layer's (l), and z is from the slab's highest atom under the layer alone. Atoms count as bonded within 1.22 times the sum of their covalent radii plus 0.1 Å, and hollows of different stacking aren't told apart. Wavenumbers are with the slab held still, so by the reduced mass the stretch of a bond to one of its atoms is too low, by up to about half where that atom is much the lighter. The layer is held still too, so the stretch of a heavy atom's bond to one of its light atoms can be several times too low. The layer's copies are spectators, and whatever the equation names is added to them. Every structure has that same count, which stay whole on the slab but are arranged anew, and its energy is taken against the layer alone, as its own search arranged it, which needn't be the lowest way. What is added can squeeze the spectators into the rest of a small cell, which can cost more than on a wide face at this coverage. Only a metal atom that is added, bare or in a complex, may bond to spectators, and not if one of its ligands is their like. Any other bond to one counts as another species, and so as another step. Whether such a layer would form, or last at a process's temperature, isn't tested here. Each reactant and product is at its lowest found, in a cell of its own with the whole layer. But Mo(C6H6)2* was sought by landing the free molecule, so a lower form may lie behind a barrier. A path may pass through such a form, and the values still count from the given one.", "the_layer_alone_in_rev-vdW-DF2": {"copies_by_their_bonds": {"N to 3 Mo": 6, "N to 4 Mo": 2}}, "search": "The learned potential PET-MAD began 18 scans and 40 guesses with the bonds half made, tried tops in 64 further arrangements of the spectators, and refined the lowest. DFT tried 3 of its lowest paths, and a lower one may exist. Moves between sites, of the spectators too, are taken to be faster than the step.", "known_errors": ["Against 15 barriers of small molecules on Ru, Rh, Ir and NiAl, derived from measurements (three are those of functionals that match molecular beams, one of them RPBE), the mean absolute error was 0.41 eV (46% of the mean size) in rev-vdW-DF2, 0.50 (55%) in r²SCAN+rVV10, 0.35 (39%) in optB88-vdW and 0.16 (18%) in RPBE. On average rev-vdW-DF2 put the 7 from the gas 0.56 eV (77%) too low, the 5 splittings on the surface 0.29 eV (31%) too low and the 3 recombinations 0.28 eV (22%) too high. In rev-vdW-DF2, 29 differences between them of over 0.2 eV (0.87 on average) were 58% off, and 86% had the right sign. So rev-vdW-DF2 missed our pass mark (0.2 eV and 25%, with differences under 50% off and 85% right in sign). RPBE met it. Trends between faces are barely tested. No measured case had a halogen, a precursor or a large ligand, or was on Mo or a silicide.", "In all 26 whole reactions that were checked against tabulated enthalpies (of metal halides, carbonyls and RuO₄), all four methods put the way from the gaseous precursor to the film too far uphill, by a mean 1.6 to 1.9 eV a molecule (47% to 57% of the mean size). Their spread doesn't show this error, and how it's shared among the steps is unknown.", "That check is of clean faces. Among spectators only two values were checked, water's binding among O on Ru and CO's barrier to burning among O on Rh (with 0.44 of a layer, against the measured 0.5), and the mean absolute error was 0.18 eV (20% of the mean size) in rev-vdW-DF2, 0.33 (37%) in r²SCAN+rVV10, 0.18 (21%) in optB88-vdW and 0.27 (30%) in RPBE. These are too few for a pass.", "A lower arrangement may exist. A fragment that is no step's reactant has seldom had such a start.", "Of 161 random states and tops on covered faces, a search twice as long from another seed found one lower by over 0.1 eV for 29 (18%), by 1.12 eV at most, and only a higher one for 25. It found one for 1 of the 2 that had none.", "In 14 random cases with no spin in the narrower cells, VASP's r²SCAN+rVV10 gave the saddles' heights over their two ends within 0.008 eV of this program's on average (1.0% of their mean size), and 0.04 eV at worst."], "outcome": "The top is a saddle that was converged on DFT's forces, with a negative curvature along its mode. DFT relaxations from its two sides gave the structures before and after it. Those could stop at 0.05 eV/Å, so either may be a shelf and no true minimum.", "top_above_the_reactants_eV": {"covered": {"rev-vdW-DF2": 0.89, "r²SCAN+rVV10": 0.9, "optB88-vdW": 0.94, "RPBE": 0.87, "range": "0.07 eV, 8% of their mean size (0.05 eV without RPBE)"}, "clean": {"rev-vdW-DF2": 0.67, "r²SCAN+rVV10": 0.72, "optB88-vdW": 0.69, "RPBE": 0.71}}, "top_above_the_free_molecule_eV": {"covered": {"rev-vdW-DF2": -0.55, "r²SCAN+rVV10": -0.71, "optB88-vdW": -0.36, "RPBE": 1.46, "range": "2.17 eV, 282% of their mean size (0.35 eV without RPBE)", "signs": "differ, but only by RPBE's"}, "clean": {"rev-vdW-DF2": -1.34, "r²SCAN+rVV10": -1.53, "optB88-vdW": -1.17, "RPBE": 0.57}}, "rise_of_the_top_from_the_clean_face_eV": {"rev-vdW-DF2": 0.79, "r²SCAN+rVV10": 0.82, "optB88-vdW": 0.81, "RPBE": 0.89, "range": "0.10 eV, 12% of their mean size (0.03 eV without RPBE)", "signs": "agree"}, "rates": {"about": "By transition-state theory, at kT/h over the highest in free energy of the top and the two sides, with no tunnelling, diffusion or count of equivalent paths. Where two fragments meet, a constant is per site, and is to be multiplied by both coverages. The adsorbate's atoms vibrate harmonically on a rigid slab, with imaginary modes and those under 50 cm⁻¹ raised to that, which understates the entropy of what is loosely bound. They leave out the layer's own vibrations and the entropy of its arrangements. The products apart have no energy here, so no rise to them is counted.", "°C": [200, 300, 400], "forward": {"rev-vdW-DF2_zero_point_change_to_the_top_eV": -0.18, "rev-vdW-DF2_prefactor_over_the_top_at_300_°C_per_s": "8.5e+12", "log10_rate_constant_per_s": {"rev-vdW-DF2": [5.3, 6.7, 7.7], "r²SCAN+rVV10": [5.1, 6.5, 7.5], "optB88-vdW": [4.8, 6.3, 7.3], "RPBE": [5.5, 6.8, 7.8], "range": [0.7, 0.5, 0.5], "range_without_RPBE": [0.5, 0.4, 0.4]}}, "from_the_gas": {"about": "Of an ideal gas that is trapped at every collision, and then either leaves or takes this step, on 15 sites a nm². It assumes a free way to where the path begins, which may be a ready hole in the layer, so the real chance may be orders of magnitude lower.", "collisions_per_site_and_s_at_10_Pa": [5100.0, 4600.0, 4300.0], "log10_chance_per_collision_if_the_way_in_is_free": {"rev-vdW-DF2": [0.0, 0.0, 0.0], "r²SCAN+rVV10": [0.0, 0.0, 0.0], "optB88-vdW": [0.0, 0.0, 0.0], "RPBE": [-16.7, -14.3, -12.6], "range": [16.7, 14.3, 12.6], "range_without_RPBE": [0.0, 0.0, 0.0]}}}, "in_rev-vdW-DF2": {"apart": {"Mo(C6H6)2*": "C to 1 Mo (×4); C to 2 Mo; C to 3 Mo"}, "along_the_path": {"before": {"eV_against_the_top_on_the_structures_mesh": -0.83, "parting_C8–H9_Å": 1.09, "bonded": "C to 1 Mo (×4); C to 2 Mo; C to 3 Mo"}, "top": {"eV_against_the_top_on_the_structures_mesh": 0.0, "parting_C8–H9_Å": 1.65, "bonded": "C to 1 Mo (×3); C to 2 Mo; H to 2 Mo; C to 3 Mo"}, "after": {"eV_against_the_top_on_the_structures_mesh": -0.7, "parting_C8–H9_Å": 3.85, "bonded": "C to 1 Mo (×3); C to 2 Mo; H to 2 Mo; C to 3 Mo; H to 1 Mo"}}, "at_the_top": {"bonds_to_the_slab_Å": {"C4–Mo(s)": [2.34], "C6–Mo(s)": [2.43, 2.54], "C8–Mo(s)": [2.11], "H9–Mo(s)": [1.9, 2.11], "C10–Mo(s)": [2.4, 2.45, 2.53], "C12–Mo(s)": [2.3]}, "own_bonds_Å": {"Mo1–C2": 2.4, "Mo1–C4": 2.38, "C2–C4": 1.45, "Mo1–C6": 2.35, "C4–C6": 1.48, "Mo1–C8": 2.06, "C6–C8": 1.5, "Mo1–C10": 2.47, "C8–C10": 1.51, "Mo1–C12": 2.35, "C2–C12": 1.44, "C10–C12": 1.49, "Mo1–C14": 2.25, "Mo1–C16": 2.31, "C14–C16": 1.42, "Mo1–C18": 2.22, "C16–C18": 1.43, "Mo1–C20": 2.25, "C18–C20": 1.44, "Mo1–C22": 2.27, "C20–C22": 1.42, "Mo1–C24": 2.24, "C14–C24": 1.44, "C22–C24": 1.43}, "bader_charge_e": -1.1, "bader_charges_e": {"Mo1": 1.21, "C2": -0.18, "C4": -0.26, "C6": -0.28, "C8": -0.47, "C10": -0.34, "C12": -0.28, "C14": -0.14, "C16": -0.11, "C18": -0.15, "C20": -0.14, "C22": -0.11, "C24": -0.15}, "work_function_eV": {"the_layer_alone": 3.69, "with_it": 3.36}, "wavenumbers_cm-1": "959i 36 38 50 81 99 105 142 157 210 240 291 309 349 357 365 375 393 447 465 501 527 578 592 603 623 669 687 696 757 780 787 796 813 815 834 852 855 881 887 930 949 965 983 992 1002 1021 1076 1097 1104 1112 1116 1156 1227 1285 1286 1299 1333 1360 1365 1399 1413 1417 1453 2649 2958 3069 3076 3078 3084 3084 3088 3095 3100 3105", "to_the_nearest_spectators_Å": ["H7–N(l) 2.74", "H3–N(l) 2.76", "H13–N(l) 3.07"], "structure_Å": "Mo1 0.00 0.00 3.88; C2 1.67 0.76 2.33; H3 2.60 1.22 2.68; C4 1.61 -0.69 2.27; H5 2.45 -1.28 2.65; C6 0.32 -1.34 1.97; H7 0.25 -2.41 2.24; C8 -0.91 -0.51 2.10; H9 -2.25 -1.14 1.38; C10 -0.76 0.95 1.73; H11 -1.68 1.56 1.97; C12 0.50 1.59 2.22; H13 0.52 2.63 2.56; C14 0.01 1.37 5.67; H15 0.20 2.45 5.68; C16 1.08 0.46 5.87; H17 2.10 0.83 5.99; C18 0.86 -0.94 5.69; H19 1.69 -1.64 5.75; C20 -0.48 -1.44 5.53; H21 -0.66 -2.51 5.45; C22 -1.56 -0.52 5.44; H23 -2.56 -0.89 5.22; C24 -1.32 0.88 5.45; H25 -2.15 1.58 5.30; Mo(s) 1.77 -0.87 -0.05; Mo(s) -0.98 -0.77 0.00; Mo(s) -3.71 -0.83 -0.12; Mo(s) -1.93 1.82 -0.17; Mo(s) 0.84 1.79 -0.04; N(l) -1.55 -4.19 1.20; N(l) 4.89 0.85 1.19; N(l) 1.32 5.30 1.26"}}, "notes": ["In RPBE the reactant lies above the free molecule at this structure, so barriers and rates from that state mean little there."], "doubts": ["The barrier to getting through the layer from the gas has no estimate here, and may be what limits this step."], "run_times": ["a search for a fragment's layers with the learned potential PET-MAD (158 atoms): 1,638 s on 16 vCPUs (AMD EPYC).", "anneals by molecular dynamics, and relaxations with a learned potential, and not DFT (116 atoms): 90 s on one shared H100.", "relaxations with a learned potential, and not DFT (116 atoms): 1 s on one shared H100.", "rev-vdW-DF2 relaxation of a slab in our DFT code, 4 runs (116 atoms): 128 to 155 s each on 16 vCPUs (AMD EPYC).", "rev-vdW-DF2 single point on a slab in our DFT code, with a search for lower electronic states, 4 runs (116 to 141 atoms): 83 to 1,675 s each on 16 vCPUs (AMD EPYC, Intel Xeon).", "a search for a fragment's poses with the learned potential PET-MAD (125 atoms): 539 s on 16 vCPUs (AMD EPYC).", "a search for a step's saddles with the learned potential PET-MAD, 2 runs (125 to 141 atoms): 1,010 to 2,503 s each on 16 vCPUs (AMD EPYC).", "a search for a fragment's poses among spectators with the learned potential PET-MAD (141 atoms): 647 s on 16 vCPUs (AMD EPYC).", "rev-vdW-DF2 search for a saddle and its ends in our DFT code, with the learned potential PET-MAD choosing the steps (141 atoms): 10,119 s on 16 vCPUs (Intel Xeon).", "r²SCAN+rVV10 single point on a slab in our DFT code, with a search for lower electronic states, 2 runs (116 to 141 atoms): 386 to 479 s each on 16 vCPUs (AMD EPYC, Intel Xeon).", "optB88-vdW single point on a slab in our DFT code, with a search for lower electronic states, 2 runs (116 to 141 atoms): 137 to 226 s each on 16 vCPUs (AMD EPYC, Intel Xeon).", "RPBE single point on a slab in our DFT code, with a search for lower electronic states, 2 runs (116 to 141 atoms): 105 to 192 s each on 16 vCPUs (AMD EPYC, Intel Xeon).", "rev-vdW-DF2 force constants of an adsorbate by finite differences in our DFT code, 5 runs (141 atoms): 1,210 to 2,425 s each on 16 vCPUs (AMD EPYC, Intel Xeon)."]}